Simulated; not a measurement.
{"formula": "AgV4Se8", "space_group": "C2/m", "property": "magnetic moments under pressure", "method": {"name": "r²SCAN, from cells of slightly less and more volume with the shape and atoms relaxed, at 0 K", "program": "dft", "known_error": "In our tests of r²SCAN on three strongly magnetic metals, the net moment's fall with pressure was within 12% of the measured one in two of them, but three times too small in YFe₂, and in 29 crystals whose d ln m/d ln V was 1 or more, another meta-GGA found no magnetic order in half, and typically differed by a factor of two in the rest."}, "notes": ["The remaining notes are on the crystal's structure and ground state.", "Without a U, r²SCAN can turn an insulating sulfide or selenide with moments into a metal, as r²SCAN did GaV₄S₈ in our tests, though most such metals had no gap in HSE06 either.", "r²SCAN can give a metal moments that are too large, or that the real one lacks, and can choose the wrong order."], "caution": "Some of these results are doubtful; see the notes after them.", "structure": {"cell": {"a": 12.192, "b": 7.121, "c": 8.693, "beta": 132.16}, "sites": [["Ag", "2a", 0, 0, 0], ["V", "4h", 0, 0.2826, 0.5], ["V", "4i", 0.2642, 0, 0.4866], ["Se", "4i", 0.0102, 0, 0.6975], ["Se", "4i", 0.4606, 0, 0.2479], ["Se", "8j", 0.2253, 0.2594, 0.2713]], "relaxed_in": "r²SCAN", "starting_structure": "a calculated one from the Alexandria database"}, "values": {"log_moment_slope_with_log_volume": 0.2, "hydrostatic_bulk_modulus_GPa": 36.4}, "ground_state": {"method": "r²SCAN", "program": "dft", "energy_above_hull_meV_per_atom": 5, "magnetic_order": "antiferromagnetic", "kind_of_order_is_decided_in_this_method": false}, "notes_on_the_results": {"notes": ["With 2% less and more volume (steps of 0.02 in ln V), and the shape and atoms relaxed, in the same magnetic order, the pressure changes by +0.79 and −0.67 GPa, which is a bulk modulus of 36.4 GPa. Each 1% of volume changes a by 0.12%, b by 0.11% and c by 0.29%, and the angles too.", "The integral of the spin density's size, which is 0.64 μB per atom, changes by −0.41% when squeezed and by +0.40% when stretched, so d ln m/d ln V is 0.20.", "Its elastic constants didn't settle whether the structure is mechanically stable, and these results are for it with its symmetry kept.", "The remaining notes are on the crystal's structure and ground state.", "The magnetic order is undecided, since the lowest states are too close to rank with confidence."]}, "run_times": {"this_property": ["r²SCAN relaxation in a fixed cell, 9 runs (26 atoms, 180 k-points, spin-polarised): from 3.5 min (3 steps) to 7.3 min (5 steps) on 16 vCPUs, summing to 40 min."]}}